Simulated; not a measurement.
{"formula": "Ba5Sb4", "space_group": "Cmce", "property": "point defect", "of": {"defect": "Sb vacancy", "site": ["Sb", "8f", 0, 0.1129, 0.6127]}, "method": {"name": "HSE06 supercell at one k-point, with the atoms held where r²SCAN+rVV10 left them after a search in PBEsol, and corrected for its size", "program": "VASP 6.6.1, with our DFT code for the band gap and the permittivities, and pydefect 0.10.1 for the correction"}, "caution": "Some of these results are doubtful; see the notes after them.", "structure": {"cell": {"a": 17.788, "b": 9.055, "c": 9.102}, "sites": [["Ba", "4a", 0, 0, 0], ["Ba", "16g", 0.1462, 0.1697, 0.3342], ["Sb", "8d", 0.1987, 0, 0], ["Sb", "8f", 0, 0.1129, 0.6127]], "relaxed_in": "r²SCAN+rVV10", "starting_structure": "a measured one from the Crystallography Open Database"}, "values": {"host_band_gap_eV": 0.73, "stable_charges": [1, 0], "further_charges_may_be_stable": true, "transition_levels": [{"charges": "+1/0", "above_valence_band_eV": null, "below_conduction_band_eV": null}]}, "ground_state": {"method": "r²SCAN+rVV10", "program": "our DFT code", "energy_above_hull_meV_per_atom": 0, "magnetic_order": "none"}, "notes_on_the_results": {"notes": ["Charges from +3 to −1 were calculated, in a supercell of 54 atoms whose images lie 12.8 Å apart. There, at one mean-value k-point, away from Γ, VASP relaxed eight defect structures with PBEsol, and then, with r²SCAN+rVV10, the best at each charge that the defect held. A relaxation stops, often at its first step in the second functional, once it is predicted to gain under 4 meV more in the first or 8 meV in the second, and that gain is counted. One that runs out of steps may have up to 50 meV left. The size correction (after Kumagai and Oba) uses a static permittivity of 18 to 20 by axis. Of two sites it is on the one that is lowest at a charge of +1, by 0.49 eV in PBEsol. Its other charges were started only there, and on another site its levels may differ.", "VASP then ran HSE06 on three of the defect's structures and on the perfect cell, with the atoms held. Those are the states that were stable in r²SCAN or might become so, and the hybrid hasn't tested any other charge. The valence-band top is the perfect cell's highest level, moved by r²SCAN's step from its k-point to the true top, and the gap of 0.7 eV is HSE06's by our DFT code. These values leave out spin–orbit coupling, which narrows the ground state's gap by 0.02 eV.", "As the Fermi level rises through the gap, the defect's charge seems to go from +1 to 0. (+1/0) isn't settled: at a charge of 0, not every starting structure settled in the search for a distortion that traps its electron. It isn't known whether the defect can turn negative.", "Counting from the valence-band top, the study from r²SCAN+rVV10's energies, in the same gap, has (+1/0) at 0.35 eV.", "At a charge of +1, its nearest Sb (at first 2.90 Å away) moves about 0.3 Å inwards.", "These further numbers aren't settled. A state at a charge of 0 isn't counted, since a carrier is bound less than in r²SCAN with its self-interaction taken out. If it is counted, then by HSE06's own states, at +1 and 0, (+1/0) lies 0.30 eV below the conduction-band bottom.", "The study in r²SCAN has these doubts, which the hybrid hasn't tested. A separate search, for the crystal's doping limits, found this defect lower, with a formation energy at the valence-band top of 1.59 eV at a charge of −2 and 2.24 eV at −3, though perhaps on another site. So a stable charge or a level may be missing or wrong here.", "The remaining notes are on the crystal's structure and ground state.", "In r²SCAN+rVV10, a gap as narrow as this crystal's is often half the real one, or less."], "on_the_method": {"known_error": "This sort of defect wasn't checked systematically, but donors' levels deeper than 0.1 eV were 0.3 eV from measured ones on average, and anion vacancies' 0.5 eV."}}, "run_times": {"this_property": ["Our DFT code, r²SCAN single point, 2 runs (18 atoms): 23 s (3×3×3 k-mesh) and 34 s (72 k-points) on 4 vCPUs (Intel Xeon).", "Our DFT code, r²SCAN single point with band energies, 2 runs (18 atoms, 36 k-points): 17 s (bands at 52 k-points) and 17 s (bands at 46 k-points) on 16 vCPUs (AMD EPYC).", "Our DFT code, r²SCAN single point with band energies, 2 runs (18 atoms, 36 k-points): 26 s (bands at 7 k-points) and 2.1 min (bands at 33 k-points) on 4 vCPUs (Intel Xeon).", "Our DFT code, HSE06 single point with band energies (18 atoms, 3×3×3 k-mesh, bands at 5 k-points): 6.2 min on 32 vCPUs (AMD EPYC).", "Our DFT code, r²SCAN single point with band energies (18 atoms, 36 k-points, bands at 4 k-points): 33 s on 4 vCPUs (AMD EPYC).", "Our DFT code, r²SCAN DFPT Γ-point phonons, permittivity and Born charges with their ground state (18 atoms, 36 k-points, further k-points of its own for the field's response): 2.6 min on 16 vCPUs (AMD EPYC).", "pydefect, finite-size charge corrections, 14 runs: 2 to 3 s each on 4 vCPUs, summing to 34 s.", "Its runs, timed or not, include those on the perfect crystal, and the semilocal search for the defect's structures."]}}